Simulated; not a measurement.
{"formula": "ZnCr2O(PO4)2", "space_group": "Pnma", "property": "relaxed structure and formation energy", "method": {"name": "r²SCAN+U (U = 1 eV on Cr)", "program": "dft", "known_error": "On oxides and halides with a U in our tests, it missed measured formation enthalpies by 0.03 eV per atom and volumes by 1% on average. Its competing phases and elements may have used any of our builds. Put on one zero, their energies agreed within 0.13 meV per atom in nine of ten, but about one magnetic run in fifty ended in another state."}, "notes": ["A learned potential took the relaxation's first steps, and DFT finished it. No distortion of lower symmetry was looked for, except any that an order of spins or orbitals brings, so the crystal may be unstable against one.", "The hull is built from a list of measured and predicted phases of these elements, in the same method. Most of those were relaxed by a learned potential and then loosely by DFT, which in a few left the potential's cell as it was.", "The energies of the metals with a U, and of O₂, F₂ and Cl₂, each have a shift that is fitted to measured formation enthalpies.", "A label such as Cr1 counts that element's sites, in the structure's order.", "The formation energy is relative to hcp Zn, Cr's fitted energy, black P (measured enthalpies usually start from red P or else from white P, which lies higher) and O₂'s fitted energy.", "In our tests on oxides, the gap in r²SCAN with a U missed measured ones by 0.5 eV on average, and was about as often too wide as too narrow.", "r²SCAN+U can choose the wrong magnetic order, or give one to a crystal that really has none."], "caution": "Some of these results are doubtful; see the notes after them.", "structure": {"cell": {"a": 13.913, "b": 6.192, "c": 7.206}, "sites": [["Zn", "4c", 0.2195, 0.25, 0.0669], ["Cr", "4a", 0, 0, 0], ["Cr", "4c", 0.1234, 0.25, 0.6413], ["P", "4c", 0.3081, 0.25, 0.6124], ["P", "4c", 0.4261, 0.25, 0.1343], ["O", "4c", 0.0034, 0.25, 0.5085], ["O", "4c", 0.0549, 0.25, 0.8705], ["O", "4c", 0.2354, 0.25, 0.4533], ["O", "4c", 0.2452, 0.25, 0.7906], ["O", "4c", 0.4724, 0.25, 0.3316], ["O", "8d", 0.132, 0.5379, 0.1109], ["O", "8d", 0.1442, 0.5606, 0.6217]], "relaxed_in": "r²SCAN+U (U = 1 eV on Cr)", "before_relaxation": {"source": "a calculated one from the Materials Project", "space_group": "Pnma", "cell": {"a": 14.112, "b": 6.288, "c": 7.391}, "sites": [["Zn", "4c", 0.2238, 0.25, 0.0664], ["Cr", "4a", 0, 0, 0], ["Cr", "4c", 0.1221, 0.25, 0.6433], ["P", "4c", 0.3066, 0.25, 0.612], ["P", "4c", 0.4281, 0.25, 0.1365], ["O", "4c", 0.003, 0.25, 0.5073], ["O", "4c", 0.0529, 0.25, 0.8703], ["O", "4c", 0.2325, 0.25, 0.4584], ["O", "4c", 0.2454, 0.25, 0.7897], ["O", "4c", 0.4758, 0.25, 0.3293], ["O", "8d", 0.1338, 0.5393, 0.1067], ["O", "8d", 0.1424, 0.5621, 0.6259]]}}, "values": {"formation_energy_eV_per_atom": -2.338, "energy_above_hull_meV_per_atom": 49, "band_gap_eV": 2.35, "gap_is_direct": true, "least_direct_gap_eV": 2.35, "density_g_per_cm3": 4.02, "volume_Å3_per_atom": 11.09, "magnetic_order": "ferromagnetic", "kind_of_order_is_decided_in_this_method": false, "net_moment_μB_per_formula_unit": 6.0, "dimensions_of_bonding": 3, "is_polar": false, "nearest_neighbours_Å": {"P–O": 1.49, "Cr–O": 1.91, "Zn–O": 2.02}, "neighbours": {"Zn": "6 O (5 at 2.02 to 2.26 and 1 at 2.69 Å) [1 more O at 2.79 Å]", "Cr1": "6 O (2 at 1.96, 2 at 2.00 and 2 at 2.02 Å) [CrO₆ octahedron, angles 76 to 104°]", "Cr2": "6 O at 1.91 to 2.06 Å [CrO₆ octahedron, angles 73 to 109°]", "P1 and P2": "4 O at 1.49 to 1.56 Å", "O1 and O3": "1 P at 1.49 to 1.53 Å and 1 Cr at 1.92 to 2.06 Å (P–O–Cr 90 to 166°)", "O2": "3 Cr (1 at 1.91 and 2 at 1.96 Å) and 1 Zn at 2.69 Å", "O4, O6 and O7": "1 P at 1.53 to 1.55 Å, 1 Cr at 1.95 to 2.02 Å and 1 Zn at 2.02 to 2.26 Å", "O5": "1 P at 1.56 Å and 2 Cr at 2.00 Å"}, "shortest_distances_of_other_pairs_Å": {"Zn–P": 2.91, "Cr–Cr": 3.1, "Zn–Cr": 3.35}, "lowest_mixture_of_other_formulas": [{"formula": "CrPO4", "space_group": "Imma", "share_of_atoms": 0.643, "formation_energy_eV_per_atom": -2.47, "structure_is_from": "the Materials Project"}, {"formula": "Zn3(PO4)2", "space_group": "C2/c", "share_of_atoms": 0.232, "formation_energy_eV_per_atom": -2.224, "structure_is_from": "the Materials Project"}, {"formula": "ZnCr2O4", "space_group": "Fd-3m", "share_of_atoms": 0.125, "formation_energy_eV_per_atom": -2.261, "structure_is_from": "the Materials Project"}], "energy_above_that_mixture_meV_per_atom": 49}, "notes_on_the_results": {"notes": ["Another state ties with parallel spins, which are shown by convention.", "Through its 6 O, Zn shares edges with 3 Cr and 1 P, and corners with 2 Cr and 3 P. Through its 6 O, Cr1 shares edges with 2 Zn and 2 Cr, and corners with 2 Cr (Cr–O–Cr 127°) and 4 P. Through its 6 O, Cr2 shares edges with 1 Zn and 1 P, and corners with 2 Zn, 2 Cr (Cr–O–Cr 127°) and 3 P. Through its 4 O, P1 shares an edge with 1 Cr, and corners with 3 Zn and 2 Cr. Through its 4 O, P2 shares an edge with 1 Zn, and corners with 5 Cr.", "No other structure of this formula was found to lie lower.", "The magnetic order is undecided, since the lowest states are too close to rank with confidence.", "Occupations of the d shells' natural orbitals, out of 1 for each spin, with U = 1 eV on Cr: Cr1, majority 0.98 × 3, 0.34, 0.26 and minority 0.24, 0.20, 0.10, 0.07 × 2; Cr2, majority 0.98 × 2, 0.97, 0.31, 0.27 and minority 0.24, 0.22, 0.09 × 2, 0.08.", "The band gap is direct, at a point near k = (0, 0, 0.33). Both edges of the gap belong to the majority spin. The valence bands are as high at the zone-boundary point k = (0.5, 0, 0.5), to within 0.01 eV. Here k is in the reciprocal axes of the conventional cell."]}, "run_times": {"relaxation_and_ground_state": ["The learned potential PET-OMat, first guess at the structure, which DFT may not use (56 atoms): 22 s on 4 vCPUs (AMD EPYC).", "r²SCAN+U single point, 40 runs (spin-polarised): from 8 s (56 atoms, 12 k-points, light settings) to 1.7 min (112 atoms, 32 k-points) on 16 vCPUs, summing to 15 min.", "r²SCAN+U single point (56 atoms, 12 k-points, light settings): 26 s on 4 vCPUs (Intel Xeon).", "r²SCAN+U relaxation (56 atoms, 18 k-points, spin-polarised, 7 steps): 1.7 min on 16 vCPUs (Intel Xeon).", "r²SCAN+U single point with band energies, 2 runs (56 atoms, 64 k-points, spin-polarised): 34 s (bands at 12 k-points) and 48 s (bands at 36 k-points) on 16 vCPUs (AMD EPYC).", "Together these used 4.9 vCPU-hours."]}}